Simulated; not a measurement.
{"formula": "KBr", "space_group": "Fm-3m", "property": "relaxed structure and ground state", "method": {"name": "revPBE+D3", "program": "dft", "in_general": "The crystal is relaxed with density functional theory in a plane-wave PAW code, using revPBE+D3, with spin. That is revPBE, a GGA functional, with the D3(BJ) correction for dispersion forces. DFT starts from a learned potential's guess (PET-MAD or PET-OMat) where that lies near the starting structure, and from the starting structure too where the guess goes far. A few collinear magnetic orders are tried wherever a moment survives, and the relaxation keeps the starting symmetry unless such an order lowers it. All this is at 0 K, for perfectly ordered crystals, without zero-point energy, spin–orbit coupling or a Hubbard U."}, "structure": {"cell": {"a": 6.614}, "sites": [["K", "4a", 0, 0, 0], ["Br", "4b", 0.5, 0.5, 0.5]], "relaxed_in": "revPBE+D3", "starting_structure": "a measured one from the Crystallography Open Database", "before_relaxation": {"space_group": "Fm-3m", "cell": {"a": 6.585}, "sites": [["K", "4a", 0, 0, 0], ["Br", "4b", 0.5, 0.5, 0.5]]}}, "values": {"volume_Å3_per_atom": 36.16, "density_g_per_cm3": 2.73, "formation_energy_eV_per_atom": -1.838, "band_gap_eV": 4.71, "least_direct_gap_eV": 4.71, "magnetic_order": "none"}, "measured": ["Measured at an unlisted temperature: a = 6.600 Å (Wyckoff, Crystal Structures, volume 1, 1963; COD 9008650). The relaxed volume is 0.6% larger.", "The calculation began from the structure of COD 9009734 (the Crystallography Open Database).", "That cell is probably in kX units, and so 0.2% too short, which makes its volume 0.6% too small."], "notes_on_the_results": {"notes": ["Relaxed KBr: space group Fm-3m, 2 atoms in the primitive cell, 36.16 Å³ per atom, 2.73 g/cm³", "Neighbours: K has 6 Br at 3.31 Å [KBr₆ octahedron]. Br has 6 K at 3.31 Å.", "Formation energy: −1.838 eV per atom, from bcc K (space group Im-3m) and solid Br₂ (space group Cmce).", "Magnetism: no moments survive from a start with parallel spins.", "Band gap (revPBE+D3): 4.71 eV, direct, at Γ."]}, "run_times": {"this_calculation": ["revPBE+D3 single point (2 atoms, 5×5×5 k-mesh, spin-polarised): 1 s on 4 vCPUs (Intel Xeon).", "revPBE+D3 relaxation, 2 runs (2 atoms): 2 s (5×5×5 k-mesh, 4 steps) and 2 s (8×8×8 k-mesh, 2 steps) on 4 vCPUs (Intel Xeon).", "revPBE+D3 single point with band energies, 2 runs (2 atoms, 5×5×5 k-mesh): 1 s (bands at 47 k-points) and 1 s (bands at 2 k-points) on 4 vCPUs (Intel Xeon).", "s-dftd3, D3 dispersion energies at several volumes (2 atoms): 1 s on 4 vCPUs (AMD EPYC).", "Together these used 32 vCPU-seconds."]}}